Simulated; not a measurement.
{"step": "MoO2(HBr)(NH)* → MoO2(NH)* + HBr*", "face": "β-Mo₂N(001)", "about": "Part of a network of reactions for the thermal atomic layer deposition of Mo2N on itself. The slab was cut from the crystal at rev-vdW-DF2's lattice (a = 4.244, c = 7.987 Å), and is 10.3 Å thick, with its lowest 67% of atoms held and Mo and N outermost. In rev-vdW-DF2 it had the lowest surface energy of 12 endings with the film's own formula, of 8 low-index faces that aren't polar, each in its smallest cell. In rev-vdW-DF2's tests of this slab with Cl, CO and an adatom, a finer k-mesh than the energies' moved an energy of adsorption by up to 0.03 eV (1.3%), a wider cell (where the site was the same) by 0.01 eV (0.4%), and more held layers by 0.01 eV (0.6%), where the percentages are of those energies' mean size. In rev-vdW-DF2 3.5% of the bulk crystal's phonon modes are imaginary, down to 125i cm⁻¹, so it may distort, though this slab didn't. By that functional's static energies this ending would take up more N wherever the film is stable, so a lone fragment here binds to a face that would probably be partly covered. Vibrations are taken on a rigid slab, so by the reduced mass the stretch of a bond to one of its N, other than H's, can be a quarter or more too low. The film is taken to be this form of the crystal, though it may grow in another, or be amorphous.", "method": "Plane-wave PAW DFT in our DFT code. rev-vdW-DF2 made the structures and vibrations, from starts that learned potentials proposed, and r²SCAN+rVV10, optB88-vdW and RPBE are single points on those structures. optB88-vdW is close kin to rev-vdW-DF2, so their agreement shows little, and RPBE has no dispersion, so it binds large fragments too weakly. A star marks what is adsorbed. Each fragment is alone in its cell on a clean face, where a film that grows is crowded and rough. Energies are electronic, with no zero-point energy unless they say so. The slab is Mo72N36, with its lowest 72 atoms held, in a cell of 1.08 nm² by 27.5 Å, with a dipole correction. Its k-mesh is 2×2 shifted for structures and 3×3 shifted for energies, which are extrapolated from a Gaussian smearing of 0.2 eV. Each energy had a search for lower electronic states. rev-vdW-DF2's also tested for a magnet, and the other methods have spin only where it found one. Wavenumbers are with the slab held still, so by the reduced mass the stretch of a bond to one of its atoms is too low, by up to about half where that atom is much the lighter. Reactants and products are each at their lowest found, and apart, from runs that aren't among those timed here. Atoms count as bonded within 1.22 times the sum of their covalent radii plus 0.1 Å, and hollows of different stacking aren't told apart.", "search": "The learned potential PET-MAD began 36 scans and 80 guesses with the bonds half made, and refined the lowest. Another learned potential climbed from 32 copies of the lowest tops. DFT tried 1 of the lowest paths, and a lower one may exist. Moves between sites and conformers are taken to be faster than the step. One calculator jumped between all these structures, which is the likely cause of any warning on its trajectory's energy.", "known_errors": ["Against 15 barriers of small molecules on Ru, Rh, Ir and NiAl, derived from measurements (three are those of functionals that match molecular beams, one of them RPBE), the mean absolute error was 0.41 eV (46% of the mean size) in rev-vdW-DF2, 0.50 (55%) in r²SCAN+rVV10, 0.35 (39%) in optB88-vdW and 0.16 (18%) in RPBE. On average rev-vdW-DF2 put the 7 from the gas 0.56 eV (77%) too low, the 5 splittings on the surface 0.29 eV (31%) too low and the 3 recombinations 0.28 eV (22%) too high. In rev-vdW-DF2, 29 differences between them of over 0.2 eV (0.87 on average) were 58% off, and 86% had the right sign. So rev-vdW-DF2 missed our pass mark (0.2 eV and 25%, with differences under 50% off and 85% right in sign). RPBE met it. Trends between faces are barely tested. No measured case had a halogen, a precursor or a large ligand, or was on Mo or a silicide.", "In all 26 whole reactions that were checked against tabulated enthalpies (of metal halides, carbonyls and RuO₄), all four methods put the way from the gaseous precursor to the film too far uphill, by a mean 1.6 to 1.9 eV a molecule (47% to 57% of the mean size). Their spread doesn't show this error, and how it's shared among the steps is unknown.", "A random 162 steps were searched again on PET-MAD alone, about three times as hard and from another seed. In rev-vdW-DF2 its top was over 0.1 eV lower (about 14% of a typical barrier) in 24, and that much higher in 11. Only 10 of the lower ones were converged saddles that lead to the products, and those were at most 0.5 eV lower.", "As a test of the program alone, VASP made r²SCAN+rVV10 single points on the same structures for 1099 steps of smaller fragments without spin. Its barriers differed from our DFT code's by a mean 0.004 eV (0.6% of their mean size), and by at most 0.03."], "outcome": "On the lowest proposed path DFT couldn't converge this step's saddle, so the barrier is only an estimate, which may be too high or too low. The top is no stationary point: DFT relaxed it with its reacting coordinates held where PET-MAD's path was highest, and with springs on any other bond within the adsorbate that was about to part. Its distances from the slab were held too, as a first relaxation slid away from that point or was otherwise unsound. ", "reaction_energy_eV": {"rev-vdW-DF2": -0.24, "r²SCAN+rVV10": -0.19, "optB88-vdW": -0.24, "RPBE": -0.04, "range": "0.20 eV, 113% of their mean size (0.05 eV without RPBE)", "signs": "agree"}, "in_rev-vdW-DF2": {"apart": {"MoO2(HBr)(NH)*": "Mo to 4 Mo; N to 1 Mo; O to 1 Mo (×2)", "MoO2(NH)*": "Mo to 4 Mo; N to 1 Mo; O to 1 Mo (×2)", "HBr*": "Br to 1 Mo"}, "at_the_top": {"bonds_to_the_slab_Å": {"Mo1–Mo(s)": [2.6, 2.65, 3.08, 3.19], "N4–Mo(s)": [2.03], "O6–Mo(s)": [2.19, 2.34], "O7–Mo(s)": [2.06]}, "own_bonds_Å": {"Br2–H3": 1.45, "Mo1–N4": 1.91, "N4–H5": 1.02, "Mo1–O6": 1.87, "Mo1–O7": 1.83}, "bader_charge_e": -1.32, "bader_charges_e": {"Mo1": 1.59, "Br2": -0.2, "H3": 0.19, "N4": -1.2, "H5": 0.37, "O6": -1.09, "O7": -0.98}, "work_function_eV": {"clean": 4.15, "with_it": 4.42}, "d_band_centre_of_the_bonded_atoms_when_clean_eV": -0.3, "largest_move_of_a_slab_atom_Å": 0.24, "wavenumbers_cm-1": "13i 19 37 77 106 134 179 216 249 263 275 340 358 369 424 651 692 715 745 2284 3397", "structure_Å": "Mo1 0.00 0.00 1.72; Br2 1.63 -1.69 4.38; H3 2.22 -1.00 3.25; N4 -1.11 -1.55 1.80; H5 -1.24 -2.31 2.47; O6 1.87 -0.04 1.55; O7 -0.98 1.54 1.88; Mo(s) -0.99 -1.49 -0.23; Mo(s) 2.06 1.42 -0.27; Mo(s) -0.89 1.55 -0.18; Mo(s) 2.00 -1.34 -0.21"}}, "run_times": ["a search for a fragment's poses with the learned potential PET-MAD (115 atoms): 1,388 s on 16 vCPUs (Intel Xeon).", "a search for a step's saddles with the learned potential PET-MAD (115 atoms): 4,401 s on 16 vCPUs (Intel Xeon).", "rev-vdW-DF2 search for a saddle and its ends in our DFT code, with the learned potential PET-MAD choosing the steps (115 atoms): 1,711 s on 16 vCPUs (AMD EPYC).", "rev-vdW-DF2 relaxation of a slab in our DFT code (108 atoms): 56 s on 16 vCPUs (AMD EPYC).", "rev-vdW-DF2 single point on a slab in our DFT code, with a search for lower electronic states, 3 runs (108 to 115 atoms): 31 to 1,487 s each on 16 vCPUs (AMD EPYC, Intel Xeon).", "r²SCAN+rVV10 single point on a slab in our DFT code, with a search for lower electronic states, 2 runs (108 to 115 atoms): 227 to 323 s each on 16 vCPUs (AMD EPYC).", "optB88-vdW single point on a slab in our DFT code, with a search for lower electronic states, 2 runs (108 to 115 atoms): 95 to 163 s each on 16 vCPUs (Intel Xeon).", "RPBE single point on a slab in our DFT code, with a search for lower electronic states, 2 runs (108 to 115 atoms): 122 to 169 s each on 16 vCPUs (Intel Xeon).", "searches for saddles and their ends with a learned potential, and not DFT (115 atoms): 46 s on one shared H100.", "rev-vdW-DF2 relaxation of a held top in our DFT code, with the learned potential PET-MAD choosing the steps (115 atoms): 265 s on 16 vCPUs (Intel Xeon).", "rev-vdW-DF2 force constants of an adsorbate by finite differences in our DFT code, 2 runs (115 atoms): 416 to 526 s each on 16 vCPUs (AMD EPYC)."]}